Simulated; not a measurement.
{"formula": "Sc2PtB6", "space_group": "Pbam", "property": "plasma frequency and Fermi velocity", "method": {"name": "r²SCAN", "program": "The DFT code and BoltzTraP2 26.3.1", "known_error": "In our tests on 28 metals, its plasma frequencies missed the measured ones by 13% in the median and were mostly too high, most of all in the magnets Fe and FeSn, at 1.7 and 2.6 times the measured."}, "notes": ["BoltzTraP2 interpolated the bands from 750 irreducible k-points. The sums over the Fermi surface are at 300 K, without spin–orbit coupling. The plasma frequency is Drude's, unscreened. All electrons are taken to have one mean free path λ, which isn't calculated. Correlations that make electrons heavier are left out."], "values": {"plasma_frequency_eV": 2.26, "rms_fermi_velocity_1e5_m_per_s": 2.69, "resistivity_times_mean_free_path_1e-16_ohm_m2": 27.9, "lowest_plasma_frequency_eV": 2.03, "highest_plasma_frequency_eV": 2.56, "resistivity_times_mean_free_path_along_best_axis_1e-16_ohm_m2": 21.9, "resistivity_times_mean_free_path_along_worst_axis_1e-16_ohm_m2": 33.4}, "structure": {"cell": {"a": 8.959, "b": 11.251, "c": 3.489}, "sites": [["Sc", "4g", 0.0536, 0.1258, 0], ["Sc", "4g", 0.1773, 0.415, 0], ["Pt", "4g", 0.1441, 0.6816, 0], ["B", "4h", 0.0191, 0.2879, 0.5], ["B", "4h", 0.0532, 0.5627, 0.5], ["B", "4h", 0.1018, 0.9732, 0.5], ["B", "4h", 0.1359, 0.8214, 0.5], ["B", "4h", 0.2, 0.2412, 0.5], ["B", "4h", 0.2472, 0.0769, 0.5]], "relaxed_in": "r²SCAN", "starting_structure": "a calculated one from the Open Quantum Materials Database"}, "ground_state": {"method": "r²SCAN", "program": "dft", "energy_above_hull_meV_per_atom": 14, "magnetic_order": "none"}, "notes_on_the_results": {"notes": ["The plasma frequency is 2.56 eV along c, 2.14 along a and 2.03 along b, with a root mean square of 2.26. On their own k-mesh, these sums have 0.26 states per eV and atom at the Fermi level.", "The resistivity times λ is 21.9 × 10⁻¹⁶ Ω m² along c, 31.4 along a and 33.4 along b, with a harmonic mean of 27.9."]}, "run_times": {"this_property": ["r²SCAN single point with band energies, 7 runs (36 atoms, 144 k-points): from 21 s (bands at 50 k-points) to 73 s (bands at 750 k-points) on 16 vCPUs (AMD EPYC), summing to 4.8 min.", "BoltzTraP2, band interpolation and Boltzmann transport, 4 runs (36 atoms, 9 bands): from 3 s (50 irreducible k-points) to 5 s (750 irreducible k-points) on 4 vCPUs (AMD EPYC), summing to 14 s.", "Together these used 78 vCPU-minutes."]}}